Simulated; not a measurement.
{"formula": "TiRuPtGa", "space_group": "I-4m2", "property": "relaxed structure and formation energy", "method": {"name": "r²SCAN", "program": "dft", "known_error": "On alloys and other crystals with few anions or none in our tests, it missed measured formation enthalpies by 0.05 eV per atom and volumes by 1.5% on average. Its competing phases and elements may have used one too. Put on one zero, their energies agreed within 0.13 meV per atom in nine of ten, but about one magnetic run in fifty ended in another state."}, "notes": ["A learned potential took the relaxation's first steps, and DFT finished it. No distortion of lower symmetry was looked for, except any that an order of spins or orbitals brings, so the crystal may be unstable against one.", "The values with spin–orbit coupling rest on a further run, with no atom moved. All the others leave it out.", "The hull is built from a list of measured and predicted phases of these elements, in the same method. Most of those were relaxed by a learned potential and then loosely by DFT, which in a few left the potential's cell as it was.", "In our tests the cohesive energies of 22 transition metals missed by 0.4 eV per atom on average, and a compound carries its elements' errors in proportion.", "The states at the Fermi level are averaged over about 0.1 eV.", "Our list of phases has no other structure of this formula, so none was compared."], "structure": {"cell": {"a": 4.097, "c": 6.865}, "sites": [["Ti", "2a", 0, 0, 0], ["Ru", "2c", 0, 0.5, 0.25], ["Pt", "2d", 0, 0.5, 0.75], ["Ga", "2b", 0, 0, 0.5]], "relaxed_in": "r²SCAN", "before_relaxation": {"source": "a calculated one from the Alexandria database", "space_group": "I-4m2", "cell": {"a": 4.122, "c": 6.938}, "sites": [["Ti", "2a", 0, 0, 0], ["Ru", "2c", 0, 0.5, 0.25], ["Pt", "2d", 0, 0.5, 0.75], ["Ga", "2b", 0, 0, 0.5]]}}, "values": {"formation_energy_eV_per_atom": -0.82, "energy_above_hull_meV_per_atom": 0, "cohesive_energy_eV_per_atom": 5.69, "band_gap_eV": 0.0, "states_at_fermi_level_per_eV_per_atom": 0.26, "unenhanced_sommerfeld_coefficient_mJ_per_K2_per_mol_of_atoms": 0.6, "density_g_per_cm3": 11.92, "volume_Å3_per_atom": 14.4, "magnetic_order": "none", "formation_energy_with_spin_orbit_eV_per_atom": -0.81, "band_gap_with_spin_orbit_eV": 0.0, "states_at_fermi_level_with_spin_orbit_per_eV_per_atom": 0.26, "dimensions_of_bonding": 3, "is_polar": false, "nearest_neighbours_Å": {"Ru–Ga": 2.67, "Ti–Pt": 2.67, "Ti–Ru": 2.67}, "neighbours": {"Ti": "4 Ru at 2.67 Å, 4 Pt at 2.67 Å and 4 Ga at 2.90 Å [cuboctahedron]", "Ru": "4 Ti at 2.67 Å, 4 Ga at 2.67 Å and 4 Pt at 2.90 Å [cuboctahedron]", "Pt": "4 Ti at 2.67 Å, 4 Ga at 2.67 Å and 4 Ru at 2.90 Å [cuboctahedron]", "Ga": "4 Ru at 2.67 Å, 4 Pt at 2.67 Å and 4 Ti at 2.90 Å [cuboctahedron]"}, "lowest_mixture_of_other_formulas": [{"formula": "Ti2Ru3Ga", "space_group": "P-3m1", "share_of_atoms": 0.5, "formation_energy_eV_per_atom": -0.754, "structure_is_by_analogy": true}, {"formula": "Pt2TiGa", "space_group": "P6_3/mmc", "share_of_atoms": 0.333, "formation_energy_eV_per_atom": -0.897, "structure_is_from": "Alexandria"}, {"formula": "PtGa", "space_group": "P6_3/mmc", "share_of_atoms": 0.167, "formation_energy_eV_per_atom": -0.708, "structure_is_from": "Alexandria"}], "energy_above_that_mixture_meV_per_atom": -26}, "notes_on_the_results": {"notes": ["The formation energy is relative to ω-Ti (lower in r²SCAN than its usual form), hcp Ru, fcc Pt and α-Ga.", "No lower state came from starting with parallel spins."]}, "run_times": {"relaxation_and_ground_state": ["The learned potential PET-MAD, first guess at the structure, which DFT may not use (4 atoms): 10 s on 4 vCPUs (AMD EPYC).", "r²SCAN single point, 4 runs (4 atoms): from 6 s (600 k-points, light settings) to 11 s (600 k-points, spin-polarised, light settings) on 4 vCPUs (AMD EPYC), summing to 35 s.", "r²SCAN relaxation (4 atoms, 9×9×9 k-mesh, 5 steps): 13 s on 4 vCPUs (AMD EPYC).", "r²SCAN relaxation (4 atoms, 3,888 k-points, 4 steps): 16 s on 16 vCPUs (AMD EPYC).", "r²SCAN single point with band energies (4 atoms, 800 k-points, bands at 301 k-points): 19 s on 4 vCPUs (AMD EPYC).", "r²SCAN single point with density of states (4 atoms, 14×14×14 k-mesh): 24 s on 4 vCPUs (AMD EPYC).", "r²SCAN+SOC single point with density of states (4 atoms, 14×14×14 k-mesh): 21 s on 16 vCPUs (AMD EPYC).", "Together these used 17 vCPU-minutes."]}}